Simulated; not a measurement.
{"material": "amorphous Si₆₂N₃₂H₆ at 2.383 g/cm³", "family": "covalent amorphous films", "design": {"base": "Si", "second": "N", "second_percent": 32, "third": "H", "third_percent": 6, "fourth": null, "fourth_percent": 0, "packing": 91}, "nominal_atomic_percent": {"H": 6.0, "N": 32.0, "Si": 62.0}, "method": "One cell of this glass, which learned potentials quenched from the melt and DFT then relaxed. One cell's values scatter about the glass's. Springs hindered gas molecules from forming while it was hot, and where there is Si they also hinder any O from bonding to C or H. The density is an input. So fast a quench leaves far more dangling bonds than a real film has, and the composition may really crystallise or unmix. VASP then calculated the cells in r²SCAN+rVV10 at one k-point, without spin. A cell counts as relaxed if no force is over 0.15 eV/Å. A learned potential proposes how the ions follow a strain or a field, and directions in which it slides are pinned. That can leave one cell's modulus a fifth too high. The moduli are Voigt's averages, an upper bound. Neighbours are counted within 0.4 Å of the sum of their covalent radii but not across four-membered rings, and their means are over the atoms other than hydrogen. The mean bond length averages each kind of bond's median, and leaves out bonds to hydrogen. The formation energy is from the elements' crystals and molecules, whose runs had their own cutoff and k-meshes, with no correction. The electrons' responses are plain r²SCAN's. The spectrum is of independent electrons on a finer mesh, with the empty bands raised by HSE06's shift. The index is at 633 nm, from ε∞ in a finite field, with that spectrum's dispersion. A defect's absorption can pull a cell's index below √ε∞.", "check_against_measurements": {"summary": "Against measurements on deposited films, at their measured densities, this method's mean error, and its root-mean-square error in a change, were: Young's modulus 15% high and 31% (9 cases, and 4 with no value); index 31% high and 76% (10 cases, and 7 with no value); dielectric constant κ 4% low and 23% (13 cases, and 1 with no value). Over amorphous materials of all sorts, they were 1% high and 2% for 50 bond lengths, and 1% high and 13% for 53 coordination numbers. The index did no better than predicting no change. No formation energy or thermal conductivity was compared.", "properties": {"Young's modulus": {"bar": "missed, with an error in a change of 31%, against a bar of 22% and 143% for predicting no change", "least_change_taken_as_resolved": "37%"}, "dielectric constant κ": {"bar": "missed, with an error in a change of 23%, against a bar of 15% and 40% for predicting no change", "least_change_taken_as_resolved": "27%"}, "mean bond length": {"bar": "missed, with an error in a change of 2.7% among films, against a bar of 2% and 22% for predicting no change", "least_change_taken_as_resolved": "4%"}, "mean coordination number": {"bar": "missed, with an error in a change of 13% (15% among films), against a bar of 10% and 69% for predicting no change", "least_change_taken_as_resolved": "17%"}}, "failed": {"refractive index": "an error in a change of 76%, against a bar of 3.5% and 18% for predicting no change"}}, "atoms_in_the_cell": {"H": 7, "N": 33, "Si": 65}, "density_g_per_cm3": 2.383, "youngs_modulus_gpa": 137.903, "mean_coordination": 3.592, "mean_bond_length_angstrom": 2.018, "formation_energy_ev_per_atom": -0.448, "pressure_gpa": -2.04, "bulk_modulus_gpa": 87.376, "shear_modulus_gpa": 55.743, "hse06_gap_between_levels_at_gamma_ev": 0.474, "failures": ["It gave no response to a field. Its ε∞ was very uneven or far too large, as a level in the gap can make it, and is left out."], "structure_from_the_learned_potential": {"cubic_cell_side_angstrom": 11.694, "positions_angstrom": {"H": [[9.099, 7.718, 7.611], [10.571, 6.239, 1.862], [3.355, 7.48, 6.852], [2.749, 0.503, 6.758], [5.484, 1.92, 4.542], [4.306, 1.816, 6.976], [6.898, 0.995, 7.037]], "N": [[11.267, 8.654, 2.475], [3.278, 4.51, 8.62], [8.376, 5.261, 3.32], [1.001, 3.936, 7.12], [3.448, 4.698, 5.736], [7.439, 3.314, 5.921], [1.142, 3.948, 4.281], [3.275, 4.612, 11.568], [1.237, 6.482, 2.998], [1.554, 10.723, 2.559], [11.274, 8.299, 6.669], [2.055, 9.645, 7.414], [7.298, 3.086, 8.621], [5.641, 5.173, 9.954], [0.357, 1.22, 4.019], [0.42, 11.023, 6.223], [3.651, 7.175, 4.267], [8.171, 5.713, 8.85], [3.4, 4.786, 2.853], [8.068, 6.112, 5.938], [5.825, 5.045, 7.251], [4.885, 2.634, 7.123], [10.915, 3.18, 11.322], [10.435, 3.074, 8.522], [1.3, 6.339, 5.748], [1.329, 8.831, 4.631], [10.524, 5.603, 7.096], [5.822, 5.25, 4.426], [10.626, 3.273, 2.72], [10.557, 6.612, 4.465], [10.467, 3.121, 5.589], [0.075, 1.13, 1.233], [1.095, 4.057, 1.389]], "Si": [[1.107, 0.468, 9.513], [7.037, 9.648, 8.577], [6.651, 8.279, 0.082], [8.931, 3.56, 3.048], [10.923, 8.305, 10.05], [1.735, 4.668, 5.746], [8.852, 2.584, 9.239], [7.564, 10.744, 4.211], [11.285, 6.976, 2.906], [5.056, 0.871, 3.575], [10.742, 11.492, 0.45], [4.037, 11.59, 0.685], [11.471, 2.867, 1.24], [8.941, 6.169, 7.414], [10.948, 3.874, 7.071], [4.139, 5.467, 4.308], [6.192, 10.685, 0.486], [9.06, 0.214, 5.592], [6.788, 4.935, 5.807], [9.813, 9.27, 1.694], [4.388, 8.586, 3.436], [8.985, 10.837, 7.808], [1.666, 11.378, 7.38], [0.425, 10.233, 10.729], [8.85, 6.55, 4.393], [3.26, 11.363, 10.218], [9.178, 3.563, 11.252], [1.531, 4.372, 8.736], [11.504, 2.868, 4.199], [8.64, 5.821, 10.637], [6.343, 7.801, 2.36], [5.139, 11.639, 8.8], [7.817, 2.545, 1.295], [10.22, 8.845, 7.918], [8.797, 2.566, 5.156], [4.279, 4.236, 7.181], [3.948, 5.291, 10.055], [9.065, 8.045, 11.477], [2.969, 9.891, 1.891], [0.86, 9.357, 6.216], [11.27, 11.552, 4.812], [1.576, 4.827, 11.597], [0.868, 6.424, 9.922], [2.538, 9.32, 11.322], [6.445, 5.877, 11.336], [6.989, 11.423, 10.161], [5.205, 9.971, 7.162], [6.162, 4.181, 1.213], [6.726, 4.753, 8.707], [1.947, 7.256, 4.408], [11.342, 6.698, 6.002], [1.207, 0.729, 2.532], [6.695, 5.55, 2.933], [0.432, 9.778, 3.46], [6.596, 2.419, 7.169], [3.392, 8.608, 7.811], [5.268, 10.444, 4.782], [8.217, 8.674, 3.381], [9.227, 0.327, 9.942], [1.665, 4.808, 2.867], [6.995, 0.354, 2.253], [3.92, 3.884, 1.422], [3.386, 1.649, 2.074], [3.007, 7.491, 9.916], [0.022, 2.753, 9.761]]}}, "structure_relaxed_by_dft": {"cubic_cell_side_angstrom": 11.694, "positions_angstrom": {"H": [[9.023, 7.752, 7.594], [10.574, 6.241, 1.83], [3.408, 7.526, 6.849], [2.678, 0.552, 6.748], [5.502, 1.934, 4.599], [4.3, 1.813, 6.922], [6.917, 0.979, 6.997]], "N": [[11.271, 8.662, 2.465], [3.276, 4.491, 8.636], [8.382, 5.245, 3.307], [0.996, 3.954, 7.129], [3.449, 4.701, 5.744], [7.437, 3.316, 5.907], [1.152, 3.96, 4.274], [3.317, 4.637, 11.608], [1.248, 6.491, 2.993], [1.58, 10.722, 2.566], [11.253, 8.3, 6.652], [2.03, 9.668, 7.401], [7.3, 3.085, 8.603], [5.642, 5.181, 9.957], [0.377, 1.224, 4.017], [0.383, 11.023, 6.203], [3.656, 7.178, 4.277], [8.179, 5.704, 8.847], [3.418, 4.806, 2.856], [8.077, 6.107, 5.923], [5.824, 5.038, 7.249], [4.883, 2.622, 7.11], [10.947, 3.145, 11.294], [10.417, 3.025, 8.488], [1.305, 6.347, 5.743], [1.314, 8.836, 4.626], [10.518, 5.607, 7.083], [5.829, 5.256, 4.416], [10.631, 3.265, 2.709], [10.567, 6.616, 4.45], [10.468, 3.127, 5.577], [0.129, 1.138, 1.244], [1.113, 4.052, 1.379]], "Si": [[1.088, 0.437, 9.52], [7.016, 9.576, 8.617], [6.662, 8.311, 0.049], [8.938, 3.555, 3.032], [10.867, 8.384, 10.034], [1.734, 4.671, 5.757], [8.846, 2.577, 9.242], [7.552, 10.691, 4.238], [11.298, 6.98, 2.882], [5.068, 0.88, 3.635], [10.767, 11.523, 0.482], [4.068, 11.617, 0.722], [11.494, 2.868, 1.226], [8.942, 6.172, 7.411], [10.951, 3.87, 7.069], [4.148, 5.469, 4.319], [6.218, 10.714, 0.519], [9.028, 0.229, 5.571], [6.785, 4.937, 5.803], [9.802, 9.269, 1.687], [4.392, 8.589, 3.448], [8.946, 10.858, 7.771], [1.62, 11.395, 7.372], [0.414, 10.22, 10.754], [8.856, 6.543, 4.381], [3.251, 11.337, 10.274], [9.211, 3.565, 11.261], [1.514, 4.346, 8.791], [11.518, 2.875, 4.194], [8.692, 5.801, 10.641], [6.346, 7.809, 2.344], [5.126, 11.667, 8.875], [7.84, 2.523, 1.273], [10.197, 8.869, 7.888], [8.805, 2.572, 5.144], [4.27, 4.23, 7.196], [3.94, 5.299, 10.061], [9.072, 8.062, 11.485], [2.991, 9.875, 1.876], [0.84, 9.358, 6.206], [11.249, 11.565, 4.786], [1.592, 4.78, 11.553], [0.752, 6.341, 9.98], [2.526, 9.289, 11.319], [6.475, 5.889, 11.326], [7.026, 11.414, 10.183], [5.174, 10.022, 7.229], [6.203, 4.178, 1.199], [6.723, 4.753, 8.709], [1.948, 7.268, 4.406], [11.345, 6.697, 5.991], [1.258, 0.737, 2.543], [6.701, 5.551, 2.921], [0.431, 9.787, 3.449], [6.594, 2.409, 7.154], [3.351, 8.627, 7.846], [5.257, 10.443, 4.838], [8.218, 8.648, 3.385], [9.248, 0.316, 9.901], [1.678, 4.815, 2.85], [7.014, 0.344, 2.32], [3.962, 3.905, 1.435], [3.429, 1.669, 2.109], [2.908, 7.454, 9.905], [0.021, 2.689, 9.711]]}}, "run_times": ["melt and quenches on learned NEPs in LAMMPS, and an anneal on PET-MAD-S 1.6, 6 runs (105 to 106 atoms): 3,715 to 6,214 s each on 4 vCPUs (AMD EPYC).", "r²SCAN+rVV10 relaxation in VASP, 6 runs (105 to 106 atoms): 374 to 1,334 s each on 16 vCPUs (AMD EPYC, Intel Xeon).", "r²SCAN response to a field in VASP, 4 runs (105 to 106 atoms): 958 to 3,574 s each on 16 vCPUs (AMD EPYC, Intel Xeon).", "r²SCAN+rVV10 force constants in VASP, 4 runs (105 to 106 atoms): 474 to 918 s each on 16 vCPUs (AMD EPYC, Intel Xeon).", "r²SCAN+rVV10 elastic constants in VASP, 6 runs (105 to 106 atoms): 839 to 1,845 s each on 16 vCPUs (AMD EPYC, Intel Xeon).", "HSE06 levels in VASP, 4 runs (105 to 106 atoms): 135 to 188 s each on 16 vCPUs (AMD EPYC, Intel Xeon).", "r²SCAN optical spectrum in VASP, 4 runs (105 to 106 atoms): 402 to 896 s each on 16 vCPUs (AMD EPYC, Intel Xeon).", "r²SCAN response to a field in VASP (again, by damped steps, as the Born charges had missed their sum rule) (105 atoms): 4,651 s on 16 vCPUs (AMD EPYC)."]}